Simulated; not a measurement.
{"formula": "Y2Au3Al5", "space_group": "Ibam", "property": "electric field gradients and quadrupole couplings", "method": {"name": "r²SCAN", "program": "dft", "known_error": "These runs use's own PAW data, which differ from the ground state's."}, "notes": ["The gradients are for atoms at rest. Vzz is the tensor's principal value of largest size. A coupling is the size of eQVzz/h, for the isotope's tabulated quadrupole moment Q (Stone, IAEA, INDC(NDS)-0833, 2021). A site's number counts its element's sites in the structure's order.", "Spin–orbit coupling is left out, which can move the gradients at and beside Au. In our tests it moved some heavy elements' by next to nothing, and Bi's in Bi₂Se₃ by over half."], "caution": "Some of these results are doubtful; see the notes after them.", "structure": {"cell": {"a": 10.82, "b": 11.814, "c": 6.058}, "sites": [["Y", "8j", 0.2401, 0.3699, 0], ["Au", "4a", 0, 0, 0.25], ["Au", "8j", 0.1296, 0.6292, 0], ["Al", "4b", 0.5, 0, 0.25], ["Al", "8g", 0, 0.2428, 0.25], ["Al", "8j", 0.1447, 0.1131, 0]], "relaxed_in": "r²SCAN", "starting_structure": "a calculated one from the Open Quantum Materials Database"}, "values": {"sites": {"Y": {"Vzz_1e21_V_per_m2": 4.96, "asymmetry": 0.4}, "Au1": {"Vzz_1e21_V_per_m2": -10.8, "asymmetry": 0.51, "Vzz_axis": "along a", "isotope": "197Au", "quadrupole_coupling_size_MHz": 143, "highest_NQR_line_MHz": 74.3}, "Au2": {"Vzz_1e21_V_per_m2": 6.28, "asymmetry": 0.1, "Vzz_axis": "at 20° to its shortest bond (to Al)", "isotope": "197Au", "quadrupole_coupling_size_MHz": 83.0, "highest_NQR_line_MHz": 41.6}, "Al1": {"Vzz_1e21_V_per_m2": -0.32, "asymmetry": 0.02, "isotope": "27Al", "quadrupole_coupling_size_MHz": 1.13, "highest_NQR_line_MHz": 0.338}, "Al2": {"Vzz_1e21_V_per_m2": -1.23, "asymmetry": 0.08, "isotope": "27Al", "quadrupole_coupling_size_MHz": 4.37, "highest_NQR_line_MHz": 1.31}, "Al3": {"Vzz_1e21_V_per_m2": -0.95, "asymmetry": 0.48, "isotope": "27Al", "quadrupole_coupling_size_MHz": 3.38, "highest_NQR_line_MHz": 0.975}}}, "ground_state": {"method": "r²SCAN", "program": "dft", "energy_above_hull_meV_per_atom": 7, "magnetic_order": "none"}, "notes_on_the_results": {"notes": ["By Löwdin's projections in the DFT code, Au1's d orbitals hold 9.56 electrons, and dxy + dx²−y² − (dxz + dyz)/2 − dz² is +0.02, with z along the axis of Vzz; Au2's d orbitals hold 9.52 electrons, and dxy + dx²−y² − (dxz + dyz)/2 − dz² is +0.01, with z along the axis of Vzz. These counts move charge from anions to cations, so they compare only between sites with like neighbours, and to about 0.03 electron. A positive imbalance makes Vzz more positive, but uneven p orbitals, which aren't counted, often outweigh it.", "The gradient at Au1 and Au2 is less sure than the known error says. Those of linear gold(I) were 11 to 38% too small, and those of square-planar gold(III) up to 1.9 mm/s off, most of all where the measured one is near zero.", "At Y, Al1, Al2 and Al3, a coarser mesh of k-points may change the gradient by up to a quarter, or by 0.04 × 10²¹ V/m² where it is small."]}, "run_times": {"this_property": ["r²SCAN single point with electric field gradients (20 atoms, 540 k-points): 3.3 min on 4 vCPUs (Intel Xeon).", "r²SCAN single point with electric field gradients on a coarser k-mesh as a check (20 atoms, 256 k-points): 39 s on 4 vCPUs (Intel Xeon).", "r²SCAN single point (20 atoms, 256 k-points): 19 s on 16 vCPUs (AMD EPYC).", "Together these used 21 vCPU-minutes."]}}